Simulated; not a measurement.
{"formula": "SrHfN2", "space_group": "R-3m", "property": "surface energy and band edges", "of": {"face": "(2 1 -3 4)", "termination": "SrHfN2, with SrHfN2 at 1.06 Å beneath it as cut"}, "method": {"name": "r²SCAN on a slab, with HSE06 for the band edges that are marked so", "program": "dft", "known_error": "In our tests on ten faces, ionisation energies were on average 0.4 eV off in HSE06 and 0.8 in r²SCAN, and up to 1.1 and 1.7 too low (MgO), and seven faces' affinities 0.3 and 0.4 eV off on average, and up to 0.9 and 1.2; the surface energy is untested."}, "notes": ["The cut breaks 11.2 Hf–N (2.26 Å) and 11.2 Sr–N (2.63 Å) bonds per nm², for the two new faces together.", "The slab is bare and stoichiometric. A learned potential (PET-OMat) chose its cut and starting positions, from which r²SCAN relaxed it, with its middle held. A reconstruction may have been missed.", "The values leave out spin–orbit coupling.", "The remaining notes are on the crystal's structure and ground state.", "A real form can lie above another if it is made at high pressure or temperature. DFT can also misrank two forms, as r²SCAN puts rutile above anatase, and hcp Co above bcc."], "caution": "The crystal's structure or ground state is in some doubt; see the notes after the results.", "structure": {"cell": {"a": 3.341, "c": 17.712}, "sites": [["Sr", "3a", 0, 0, 0], ["Hf", "3b", 0, 0, 0.5], ["N", "6c", 0, 0, 0.2328]], "relaxed_in": "r²SCAN", "starting_structure": "a calculated one from the Materials Project", "slab": {"atoms": 60, "thickness_A": 15.9, "surface_cell": {"a": 6.21, "b": 8.84, "gamma": 78.3}}}, "values": {"surface_energy_J_per_m2": 1.21, "ionisation_energy_eV": 2.92, "electron_affinity_eV": 2.28, "ionisation_energy_hse06_eV": 3.27, "electron_affinity_hse06_eV": 2.09, "gap_at_face_eV": 0.63, "tensile_surface_stress_averaged_over_directions_N_per_m": 0.8, "outer_atoms_move_out_from_slab_middle_A": {"N": -0.1, "Sr": 0.29, "Hf": -0.31}}, "ground_state": {"method": "r²SCAN", "program": "dft", "energy_above_hull_meV_per_atom": 17, "magnetic_order": "none"}, "notes_on_the_results": {"notes": ["The remaining notes are on the crystal's structure and ground state.", "The crystal lies 17 meV per atom above another structure of this formula, one from the Materials Project in space group P4/nmm.", "At its size, the gap in r²SCAN is typically 20 to 40% too narrow, by our tests, and can be under half the real one."]}, "run_times": {"this_property": ["The learned potential PET-OMat, first guess at the structure, which DFT may not use (4 atoms): 7 s on 4 vCPUs (AMD EPYC).", "The learned potential PET-OMat, screening and relaxations of candidate slabs, 3 runs (at most 128 atoms): from 43 s (1 face) to 2.7 min (13 faces) on 16 vCPUs, summing to 4.3 min.", "r²SCAN relaxation in a fixed cell, 6 runs (cell with vacuum): from 17 s (24 atoms, 28 k-points, 5 steps) to 58 s (60 atoms, 12 k-points, 6 steps) on 16 vCPUs (AMD EPYC), summing to 4.1 min.", "r²SCAN single point, 8 runs (cell with vacuum): from 16 s (24 atoms, 36 k-points) to 61 s (60 atoms, 20 k-points) on 16 vCPUs (AMD EPYC), summing to 4.2 min.", "r²SCAN single point, 4 runs: from 10 s (4 atoms, 504 k-points) to 18 s (24 atoms, 15 k-points, cell with vacuum) on 4 vCPUs (AMD EPYC), summing to 59 s.", "r²SCAN single point with band energies, 3 runs (cell with vacuum): from 44 s (36 atoms, 36 k-points, bands at 28 k-points) to 1.8 min (60 atoms, 20 k-points, bands at 20 k-points) on 16 vCPUs (AMD EPYC), summing to 3.9 min.", "r²SCAN single point with band energies, 2 runs (4 atoms, bands at 1 k-point): 5 s (256 k-points) and 6 s (432 k-points) on 4 vCPUs (AMD EPYC).", "HSE06 single point (4 atoms, 256 k-points): 6 s on 16 vCPUs (AMD EPYC).", "HSE06 single point, 3 runs (cell with vacuum): from 4.5 min (24 atoms, 15 k-points) to 30 min (40 atoms, 9 k-points) on 16 vCPUs (AMD EPYC), summing to 55 min.", "Together these used 19 vCPU-hours.", "These runs were for 3 cuts of its faces together."]}}